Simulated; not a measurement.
{"formula": "Ti2Nb3Zn3", "space_group": "Pmmm", "property": "plasma frequency and Fermi velocity", "method": {"name": "r²SCAN", "program": "The DFT code and BoltzTraP2 26.3.1", "known_error": "In our tests on 28 metals, its plasma frequencies missed the measured ones by 13% in the median and were mostly too high, most of all in the magnets Fe and FeSn, at 1.7 and 2.6 times the measured."}, "notes": ["BoltzTraP2 interpolated the bands from 972 irreducible k-points. The sums over the Fermi surface are at 300 K, without spin–orbit coupling. The plasma frequency is Drude's, unscreened. All electrons are taken to have one mean free path λ, which isn't calculated. Correlations that make electrons heavier are left out.", "These are the figures of the magnetic order that is given, and can change much with that order."], "caution": "The crystal's structure or ground state is in some doubt; see the notes after the results.", "values": {"plasma_frequency_eV": 3.41, "rms_fermi_velocity_1e5_m_per_s": 3.36, "resistivity_times_mean_free_path_1e-16_ohm_m2": 15.2, "lowest_plasma_frequency_eV": 2.65, "highest_plasma_frequency_eV": 4.1, "resistivity_times_mean_free_path_along_best_axis_1e-16_ohm_m2": 10.3, "resistivity_times_mean_free_path_along_worst_axis_1e-16_ohm_m2": 26.3}, "structure": {"cell": {"a": 3.871, "b": 4.11, "c": 8.111}, "sites": [["Ti", "2q", 0, 0, 0.2546], ["Nb", "1e", 0, 0.5, 0], ["Nb", "2t", 0.5, 0.5, 0.2573], ["Zn", "1b", 0.5, 0, 0], ["Zn", "1d", 0.5, 0, 0.5], ["Zn", "1g", 0, 0.5, 0.5]], "relaxed_in": "r²SCAN", "starting_structure": "a calculated one from the Alexandria database"}, "ground_state": {"method": "r²SCAN", "program": "dft", "energy_above_hull_meV_per_atom": 61, "magnetic_order": "antiferromagnetic", "kind_of_order_is_decided_in_this_method": false}, "notes_on_the_results": {"notes": ["The plasma frequency is 4.10 eV along a, 3.32 along b and 2.65 along c, with a root mean square of 3.41. On their own k-mesh, these sums have 0.64 states per eV and atom at the Fermi level.", "The resistivity times λ is 10.3 × 10⁻¹⁶ Ω m² along a, 16.1 along b and 26.3 along c, with a harmonic mean of 15.2.", "The remaining notes are on the crystal's structure and ground state.", "The magnetic order is undecided, since the lowest states are too close to rank with confidence. Only some starts reach its moments, and DFT often gives such a metal moments that the real one lacks, so this one's may not be real."]}, "run_times": {"this_property": ["r²SCAN single point with band energies, 8 runs (16 atoms, 350 k-points, spin-polarised): from 38 s (bands at 63 k-points) to 79 s (bands at 486 k-points) on 16 vCPUs (AMD EPYC), summing to 8.3 min.", "BoltzTraP2, band interpolation and Boltzmann transport, 4 runs (16 atoms, 24 bands): from 5 s (63 irreducible k-points) to 12 s (972 irreducible k-points) on 4 vCPUs (AMD EPYC), summing to 27 s.", "Together these used 2.2 vCPU-hours."]}}